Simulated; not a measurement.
{"material": "amorphous Ta₅₃W₂₄Si₂₃ oxide", "family": "optical oxide films and glasses", "design": {"base": "Ta", "second": "W", "second_percent": 24, "third": "Si", "third_percent": 23, "fourth": null, "fourth_percent": 0}, "nominal_atomic_percent": {"O": 71.47, "Si": 6.56, "Ta": 15.12, "W": 6.85}, "method": "One cell of this glass, which learned potentials quenched from the melt and DFT then relaxed. One cell's values scatter about the glass's. Springs kept the hot anions from pairing. So fast a quench leaves more disorder than a real glass has, and the composition may really crystallise or unmix. VASP then calculated the cells in r²SCAN+rVV10 at one k-point, without spin. A cell counts as relaxed if no force is over 0.15 eV/Å. A learned potential proposes how the ions follow a strain or a field, and directions in which it slides are pinned. That can leave one cell's modulus a fifth too high. The moduli are Voigt's averages, an upper bound. Neighbours are counted within 1.32 times the cation's usual distance to its three nearest anions, and their means are over the cations. The mean bond length averages each kind of bond's median. The formation energy is from the elements' crystals and molecules, whose runs had their own cutoff and k-meshes, with no correction. The electrons' responses are plain r²SCAN's. The spectrum is of independent electrons on a finer mesh, with the empty bands raised by HSE06's shift. Tauc's line is fitted where α is 30,000 to 200,000 per cm, and no gap is given where it ends well below the cells' lowest transitions. The index is at 633 nm, from ε∞ in a finite field, with that spectrum's dispersion.", "check_against_measurements": {"summary": "Against measurements on dense films and bulk glasses of oxides and oxynitrides, this method's mean error, and its root-mean-square error in a change, were: density 1% low and 5% (45 cases); Young's modulus 18% low and 21% (29 cases); index 1% high and 3% (34 cases); dielectric constant κ 3% low and 37% (76 cases); Tauc gap 13% low and 23% (31 cases, and 1 with no value). Over amorphous materials of all sorts, they were 1% high and 2% for 50 bond lengths, and 1% high and 13% for 53 coordination numbers. No formation energy or thermal conductivity was compared.", "properties": {"density": {"bar": "met", "least_change_taken_as_resolved": "12%"}, "Young's modulus": {"bar": "missed, with an error in a change of 21% (23% among films), against a bar of 11% and 64% for predicting no change", "least_change_taken_as_resolved": "26%"}, "refractive index": {"bar": "missed, with an error in a change of 4.1% among films, against a bar of 3.5% and 19% for predicting no change", "least_change_taken_as_resolved": "7%"}, "dielectric constant κ": {"bar": "missed, with an error in a change of 37% (45% among films), against a bar of 15% and 90% for predicting no change", "least_change_taken_as_resolved": "57%"}, "Tauc gap": {"bar": "missed, with an error in a change of 23%, against a bar of 9% and 39% for predicting no change", "least_change_taken_as_resolved": "26%"}, "mean bond length": {"bar": "missed, with an error in a change of 2.7% among films, against a bar of 2% and 22% for predicting no change", "least_change_taken_as_resolved": "4%"}, "mean coordination number": {"bar": "missed, with an error in a change of 13% (15% among films), against a bar of 10% and 69% for predicting no change", "least_change_taken_as_resolved": "17%"}}}, "atoms_in_the_cell": {"O": 70, "Si": 7, "Ta": 14, "W": 7}, "density_g_per_cm3": 5.967, "youngs_modulus_gpa": 71.454, "mean_coordination": 5.179, "mean_bond_length_angstrom": 1.861, "formation_energy_ev_per_atom": -2.76, "static_dielectric_constant": 14.36, "refractive_index": 1.953, "tauc_gap_ev": 4.237, "bulk_modulus_gpa": 48.289, "shear_modulus_gpa": 28.504, "electronic_dielectric_constant": 3.649, "hse06_gap_between_levels_at_gamma_ev": 4.021, "failures": [], "structure_from_the_learned_potential": {"cubic_cell_side_angstrom": 11.416, "positions_angstrom": {"O": [[4.832, 8.896, 0.553], [3.034, 3.594, 0.808], [4.893, 3.852, 5.413], [1.024, 3.592, 10.349], [0.26, 2.676, 1.333], [7.576, 2.415, 8.441], [8.712, 3.191, 1.803], [10.836, 5.268, 1.344], [9.509, 1.296, 4.802], [0.145, 10.8, 6.792], [10.906, 3.363, 4.063], [10.13, 10.299, 0.884], [2.674, 3.084, 3.769], [6.416, 1.968, 6.051], [6.927, 7.338, 10.669], [0.587, 0.744, 10.978], [7.247, 5.931, 1.585], [3.059, 9.73, 2.677], [2.494, 1.18, 1.751], [4.121, 8.055, 8.191], [0.765, 8.692, 2.025], [7.168, 8.679, 8.011], [9.248, 0.691, 10.219], [4.738, 1.639, 2.987], [1.679, 5.272, 5.162], [1.426, 5.792, 8.316], [7.696, 10.787, 0.5], [8.17, 5.954, 8.461], [7.145, 10.638, 4.596], [10.461, 4.833, 8.878], [11.24, 9.964, 9.189], [7.327, 3.095, 4.231], [9.132, 5.06, 3.325], [4.23, 6.342, 5.269], [7.437, 7.868, 5.263], [7.596, 8.651, 1.565], [5.249, 8.801, 5.789], [2.891, 0.63, 4.453], [2.724, 9.862, 6.406], [6.921, 11.383, 9.403], [6.554, 5.478, 4.109], [5.763, 10.67, 7.122], [7.422, 0.963, 2.84], [11.078, 6.774, 3.36], [9.823, 7.9, 1.087], [1.82, 7.86, 4.253], [8.87, 9.096, 10.465], [1.852, 6.405, 1.605], [0.401, 7.996, 6.444], [4.917, 0.248, 0.852], [3.807, 5.26, 2.814], [2.486, 0.979, 7.368], [2.909, 1.556, 10.071], [6.187, 3.509, 1.847], [4.776, 6.164, 0.539], [0.981, 10.342, 4.268], [10.253, 5.893, 6.083], [9.968, 3.183, 6.598], [7.497, 4.442, 6.478], [0.21, 6.747, 10.91], [9.192, 9.446, 6.429], [4.901, 1.6, 8.32], [2.481, 5.619, 10.672], [2.547, 10.273, 11.314], [5.463, 7.729, 2.876], [9.921, 7.848, 8.5], [7.921, 0.223, 6.736], [0.59, 1.69, 5.597], [3.791, 10.712, 8.795], [6.956, 1.749, 11.348]], "Si": [[7.701, 0.462, 10.748], [8.705, 9.429, 0.649], [10.615, 2.403, 5.339], [3.438, 0.903, 8.668], [6.479, 3.596, 5.562], [1.622, 9.206, 3.359], [3.139, 1.628, 3.226]], "Ta": [[5.719, 7.259, 4.618], [1.618, 0.106, 5.815], [10.421, 3.701, 2.275], [6.218, 7.503, 0.976], [8.154, 7.704, 9.195], [7.676, 1.024, 4.784], [0.481, 6.697, 5.044], [9.264, 4.88, 7.26], [3.423, 4.703, 4.501], [7.252, 9.55, 6.2], [1.78, 2.168, 0.138], [10.673, 10.97, 10.623], [6.158, 1.641, 1.695], [10.757, 9.196, 7.397]], "W": [[6.658, 1.073, 7.928], [3.785, 10.263, 1.057], [4.194, 9.539, 7.365], [7.509, 4.605, 2.768], [0.633, 5.306, 9.737], [11.345, 7.101, 1.428], [3.183, 5.419, 0.879]]}}, "structure_relaxed_by_dft": {"cubic_cell_side_angstrom": 11.265, "positions_angstrom": {"O": [[4.678, 8.938, 0.679], [2.954, 3.558, 0.85], [4.746, 3.633, 5.352], [0.925, 3.501, 10.215], [0.33, 2.558, 1.458], [7.61, 2.493, 8.208], [8.614, 3.186, 1.574], [10.843, 5.159, 1.257], [9.471, 1.311, 4.655], [0.101, 10.741, 6.79], [10.778, 3.468, 4.061], [9.914, 10.269, 1.005], [2.782, 2.917, 3.599], [6.414, 1.977, 5.849], [6.824, 7.369, 10.629], [0.613, 0.699, 10.904], [6.956, 5.889, 1.609], [2.972, 9.584, 2.665], [2.619, 0.886, 1.757], [4.13, 7.938, 8.236], [0.606, 8.663, 2.091], [7.031, 8.615, 7.915], [9.26, 0.682, 9.993], [4.898, 1.33, 2.916], [1.59, 5.064, 5.195], [1.238, 5.818, 8.197], [7.492, 10.821, 0.423], [7.929, 5.872, 8.41], [7.023, 10.443, 4.443], [10.195, 4.741, 8.915], [11.219, 9.711, 9.142], [7.287, 2.997, 4.024], [8.948, 4.998, 3.152], [4.159, 6.12, 5.333], [7.363, 7.67, 5.182], [7.394, 8.73, 1.664], [5.176, 8.6, 5.775], [3.006, 0.526, 4.5], [2.669, 9.688, 6.48], [6.938, 11.254, 9.1], [6.341, 5.148, 4.109], [5.689, 10.609, 6.916], [7.553, 0.867, 2.658], [10.891, 6.61, 3.332], [9.567, 7.803, 1.123], [1.772, 7.669, 4.218], [8.765, 9.112, 10.362], [1.832, 6.553, 1.524], [0.443, 7.863, 6.398], [4.845, 0.286, 0.542], [3.615, 5.25, 2.799], [2.496, 0.989, 7.341], [2.946, 1.591, 9.97], [6.079, 3.289, 1.699], [4.636, 6.184, 0.467], [0.965, 10.189, 4.323], [10.069, 5.784, 6.089], [9.874, 3.109, 6.576], [7.383, 4.402, 6.315], [0.116, 6.802, 10.757], [9.105, 9.261, 6.319], [4.924, 1.675, 8.186], [2.327, 5.505, 10.535], [2.33, 10.058, 11.146], [5.299, 7.569, 2.926], [9.766, 7.725, 8.427], [7.909, 0.204, 6.541], [0.686, 1.73, 5.494], [3.878, 10.609, 8.778], [6.957, 1.873, 10.979]], "Si": [[7.685, 0.554, 10.417], [8.514, 9.421, 0.707], [10.53, 2.412, 5.275], [3.506, 0.938, 8.591], [6.377, 3.685, 5.256], [1.581, 9.053, 3.388], [3.299, 1.431, 3.206]], "Ta": [[5.638, 7.048, 4.641], [1.627, 0.111, 5.812], [10.304, 3.668, 2.243], [6.003, 7.586, 1.043], [8.002, 7.63, 9.109], [7.633, 0.995, 4.589], [0.415, 6.516, 5.046], [9.049, 4.744, 7.246], [3.312, 4.55, 4.483], [7.179, 9.428, 6.064], [1.732, 2.216, 0.089], [10.578, 10.736, 10.542], [6.222, 1.375, 1.456], [10.657, 9.067, 7.341]], "W": [[6.652, 1.163, 7.665], [3.528, 10.339, 1.051], [4.199, 9.4, 7.357], [7.361, 4.424, 2.535], [0.538, 5.313, 9.661], [11.131, 7.064, 1.449], [3.099, 5.414, 0.907]]}}, "run_times": ["melt and quench on the learned potential PET-MAD-S 1.6 (with VASP's single points, to correct its pressure), 6 runs (98 to 102 atoms): 7,112 to 13,125 s each on 4 vCPUs (AMD EPYC, Intel Xeon).", "r²SCAN+rVV10 relaxation in VASP, 6 runs (98 to 102 atoms): 431 to 3,355 s each on 16 vCPUs (AMD EPYC, Intel Xeon).", "r²SCAN response to a field in VASP, 4 runs (98 to 102 atoms): 2,924 to 4,131 s each on 16 vCPUs (AMD EPYC).", "r²SCAN+rVV10 force constants in VASP, 4 runs (98 to 102 atoms): 646 to 1,448 s each on 16 vCPUs (AMD EPYC, Intel Xeon).", "r²SCAN+rVV10 elastic constants in VASP, 6 runs (98 to 102 atoms): 1,119 to 1,983 s each on 16 vCPUs (AMD EPYC, Intel Xeon).", "HSE06 levels in VASP, 4 runs (98 to 102 atoms): 333 to 467 s each on 16 vCPUs (AMD EPYC, Intel Xeon).", "r²SCAN optical spectrum in VASP, 4 runs (98 to 102 atoms): 645 to 1,363 s each on 16 vCPUs (AMD EPYC, Intel Xeon).", "r²SCAN response to a field in VASP (again, by damped steps, as the Born charges had missed their sum rule), 2 runs (98 to 101 atoms): 4,200 to 6,031 s each on 16 vCPUs (AMD EPYC)."]}